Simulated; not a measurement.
{"formula": "Ce3ScO4Br4", "space_group": "Amm2", "property": "Bader charges", "method": {"name": "r²SCAN+rVV10, with Bader's analysis of the density", "program": "our DFT code", "known_error": "In our tests on over 100 crystals, our DFT code's and VASP's mean charges of an element differed by 0.01 e in the median, and by about 0.3 e at most, in perchlorates, where our DFT code's match a calculation with all the electrons."}, "notes": ["A Bader charge is not an oxidation state: in a salt it's usually smaller, and in an alloy it also counts how the atoms share the space.", "Our own script averages the atoms' charges, and gives any maximum of the density on a bond between two like atoms of a non-metal or metalloid to those atoms.", "The remaining notes are on the crystal's structure and ground state.", "r²SCAN leaves the 4f electron of trivalent Ce at the Fermi level, which can make an insulator a metal. A partly filled 4f shell has several states in r²SCAN, and a calculation can end in one that is up to 0.1 eV per atom above the lowest.", "Beside the open 4f shell of trivalent Ce, Eu or Yb, the gap in r²SCAN+rVV10 usually opens at the 4f levels, and was 4 to 8 times too narrow in our tests on five oxides.", "r²SCAN+rVV10 can choose the wrong magnetic order, or give one to a crystal that really has none."], "caution": "The crystal's structure or ground state is in some doubt; see the notes after the results.", "structure": {"cell": {"a": 3.95, "b": 7.918, "c": 15.575}, "sites": [["Ce", "2a", 0, 0, 0], ["Ce", "4e", 0.5, 0.2493, 0.1623], ["Sc", "2a", 0, 0, 0.5289], ["O", "2b", 0.5, 0, 0.0814], ["O", "2b", 0.5, 0, 0.5828], ["O", "4d", 0, 0.2364, 0.5819], ["Br", "2a", 0, 0, 0.2563], ["Br", "2a", 0, 0, 0.7644], ["Br", "4e", 0.5, 0.2348, 0.4109]], "relaxed_in": "r²SCAN+rVV10", "starting_structure": "a calculated one, made by putting other elements into a structure from the Materials Project or the Crystallography Open Database and relaxing it with the learned potential PET-OMat"}, "values": {"mean_charges_e": {"Ce": 2.06, "Sc": 2.07, "O": -1.33, "Br": -0.74}, "mean_basin_volumes_Å3": {"Ce": 18.4, "Sc": 10.4, "O": 12.4, "Br": 32.1}}, "ground_state": {"method": "r²SCAN+rVV10", "program": "our DFT code", "energy_above_hull_meV_per_atom": 47, "magnetic_order": "antiferromagnetic", "kind_of_order_is_decided_in_this_method": false}, "notes_on_the_results": {"notes": ["The remaining notes are on the crystal's structure and ground state.", "The crystal's relaxation moved far from the starting structure.", "The crystal's strongest bonds, judged by their lengths, formed layers before its relaxation, and now form a three-dimensional network.", "The magnetic order is undecided, since the states that were compared may fill their orbitals differently."]}, "run_times": {"this_property": ["Our DFT code, r²SCAN+rVV10 single point with Bader charges (24 atoms, 96 k-points, spin-polarised): 9.2 min on 16 vCPUs (Intel Xeon)."]}}